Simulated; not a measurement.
{"formula": "Cs2LiScBi2", "space_group": "Ibam", "property": "band gap", "method": {"name": "HSE06, without phonons or spin–orbit coupling, but for the values that name the coupling", "program": "dft", "known_error": "In our tests on 56 compounds of Tl, Pb or Bi, HSE06 without spin–orbit coupling missed the measured gap by 0.5 eV on average, and was usually too wide."}, "notes": ["HSE06's band edges were sought on its k-mesh, at points where the ground state's bands lie at or near their edges, and where its own levels pointed to a narrower gap. So a place that symmetry doesn't fix is usually taken from those bands, and is only rough.", "The change that spin–orbit coupling makes to the gap is from HSE06 made self-consistent with it.", "In our tests on 16 gaps under 4 eV, HSE06 with the coupling was 0.2 eV narrower than measured on average, and it can be 1 eV narrower in an ionic crystal.", "Coordinates of k are in the reciprocal axes of the conventional cell."], "values": {"band_gap_eV": 1.44, "gap_type": "indirect, but nearly direct", "valence_top_at": "near k = (0.5, 0, 0)", "conduction_bottom_at": "Γ", "least_direct_gap_eV": 1.45, "least_direct_gap_at": "near k = (0.5, 0, 0)", "band_gap_with_spin_orbit_eV": 1.28, "least_direct_gap_with_spin_orbit_eV": 1.31}, "structure": {"cell": {"a": 7.259, "b": 17.341, "c": 7.276}, "sites": [["Cs", "8j", 0.2233, 0.1783, 0], ["Li", "4a", 0, 0, 0.25], ["Sc", "4b", 0.5, 0, 0.25], ["Bi", "8j", 0.2371, 0.4123, 0]], "relaxed_in": "r²SCAN+rVV10", "starting_structure": "a calculated one from the Alexandria database"}, "ground_state": {"method": "r²SCAN+rVV10", "program": "dft", "energy_above_hull_meV_per_atom": 0, "band_gap_eV": 1.12, "band_gap_with_spin_orbit_eV": 0.97, "magnetic_order": "none"}, "run_times": {"this_property": ["HSE06 single point with band energies, 2 runs (12 atoms): 22 s (9 k-points, bands at 1 k-point) and 39 s (32 k-points, bands at 4 k-points) on 16 vCPUs (Intel Xeon).", "HSE06+SOC single point with band energies (12 atoms, 9 k-points, bands at 1 k-point): 1.7 min on 16 vCPUs (Intel Xeon).", "Together these used 43 vCPU-minutes."]}}